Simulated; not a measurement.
{"material": "amorphous B₅₅Al₂₄Ge₁₂Si₉ oxide", "nominal_atomic_percent": {"Al": 9.21, "B": 21.11, "Ge": 4.61, "O": 61.61, "Si": 3.45}, "how_its_cells_were_made": "The learned potential PET-MAD-S 1.6 cooled 6 melts of about 99 atoms (starting temperature 3300 to 3800 K) at 90 to 100 K/ps, with its pressure corrected to DFT's, to 45% of their starting temperature, and then to 300 K in a few ps. VASP, in r²SCAN+rVV10 without spin, then relaxed each glass's atoms and volume at 0 K. Springs kept the hot anions from pairing. So fast a quench leaves more disorder than a real glass has, and the composition may really crystallise or unmix.", "caution": "Some of these results are doubtful; see the notes after them.", "cell": "Number 1 of 6. One cell's values scatter about the glass's.", "atoms_in_the_cell": {"Al": 9, "B": 21, "Ge": 5, "O": 61, "Si": 3}, "structure": {"method": "A learned potential's quench, last relaxed in r²SCAN+rVV10 by our DFT code.", "cubic_cell_side_angstrom": 11.24, "positions_angstrom": {"Al": [[0.61, 10.54, 8.21], [2.75, 8.58, 8.8], [2.06, 6.97, 2.56], [0.08, 0.78, 0.04], [8.06, 8.26, 0.33], [1.07, 9.58, 10.84], [4.74, 6.5, 8.65], [1.68, 6.31, 7.11], [10.19, 8.22, 8.82]], "B": [[4.9, 0.96, 9.82], [9.16, 3.79, 6.53], [2.91, 10.1, 6.49], [5.25, 9.74, 9.25], [3.22, 9.04, 4.43], [0.03, 5.57, 9.31], [10.71, 7.73, 1.27], [0.01, 8.36, 5.67], [9.05, 10.59, 7.6], [1.57, 5.36, 4.58], [7.7, 9.54, 9.31], [3.7, 0.08, 4.65], [3.32, 8.13, 0.37], [7.46, 1.84, 2.76], [3.87, 1.57, 2.74], [7.67, 7.05, 7.8], [8.3, 3.37, 4.2], [1.93, 0.16, 2.09], [5.45, 7.34, 0.08], [10.78, 3.18, 10.36], [9.31, 4.67, 2.46]], "Ge": [[11.23, 10.78, 4.14], [8.98, 10.88, 1.94], [5.6, 2.46, 0.8], [10.41, 6.5, 3.88], [8.39, 3.88, 9.15]], "O": [[3.98, 1.28, 4.07], [10.98, 4.63, 10.36], [7.24, 2.6, 3.92], [4.82, 6.63, 10.36], [8.74, 8.83, 9.95], [7.19, 2.32, 1.5], [9.11, 0.46, 6.84], [3.21, 0.06, 5.94], [2.75, 8.99, 10.62], [4.78, 4.74, 8.48], [6.48, 9.46, 9.87], [8.05, 9.57, 1.38], [0.76, 5.37, 8.28], [4.57, 8.72, 8.69], [10.2, 7.9, 4.85], [9.0, 5.86, 3.12], [5.38, 3.81, 10.97], [2.45, 7.27, 0.93], [2.57, 8.2, 3.63], [0.43, 2.44, 10.97], [3.9, 10.14, 3.96], [2.1, 5.45, 3.33], [9.5, 7.11, 0.76], [3.0, 6.95, 8.13], [11.19, 8.72, 0.58], [8.86, 4.58, 7.62], [9.22, 3.51, 3.15], [2.23, 5.43, 5.74], [8.35, 5.25, 10.26], [6.75, 7.2, 0.39], [5.36, 0.98, 11.11], [10.13, 10.07, 3.02], [9.64, 2.77, 9.74], [10.16, 9.81, 7.88], [10.13, 2.85, 6.65], [0.48, 11.02, 9.91], [3.04, 0.91, 1.87], [9.78, 0.58, 0.74], [4.74, 11.0, 9.19], [1.25, 10.98, 0.97], [8.0, 0.63, 2.99], [9.74, 4.65, 1.18], [8.46, 4.01, 5.39], [0.41, 9.67, 5.45], [4.57, 2.1, 9.13], [8.88, 7.41, 7.75], [6.44, 6.82, 7.88], [0.54, 7.62, 6.65], [0.13, 5.31, 4.66], [10.5, 6.64, 9.77], [7.86, 10.25, 8.16], [2.31, 10.01, 7.75], [10.69, 1.04, 4.82], [4.63, 8.27, 0.74], [4.62, 2.59, 2.23], [6.9, 3.09, 8.96], [3.11, 8.92, 5.82], [1.5, 11.2, 3.37], [0.11, 7.15, 2.38], [0.43, 0.77, 7.31], [0.73, 8.71, 9.16]], "Si": [[9.67, 5.65, 11.11], [10.47, 1.29, 6.42], [5.33, 3.53, 9.34]]}}, "density": {"method": "The volume that VASP's r²SCAN+rVV10 gave after the learned potential's quench.", "known_error": "It was 4% from the measured density (root mean square) in 45 oxide glasses and dense films.", "caution": "Some of these results are doubtful; see the notes after them.", "g_per_cm3": 2.21, "notes_on_the_results": {"caution": ["In this cell, 9.8% of the volume lies over 2.2 Å from any atom, where another cell of this glass has 3%. Such holes can put the density, the conductivity and the dielectric constants far under a dense film's."]}}, "thermal_conductivity": {"method": "Calculated by the harmonic theory of Allen and Feldman, in r²SCAN+rVV10 without spin, by our plane-wave PAW DFT code. That relaxed the cell's atoms again at its volume, to 0.003 eV/Å, and found its force constants by perturbation theory, at 500 eV and Γ. They were interpolated to 4×4×4 wavevectors, with the long-ranged forces of the Born charges. A mode's diffusivity sums its couplings to the others by the heat flux, and we gave that sum's delta function a Gaussian's standard deviation of 1.7 meV, which is four spacings of the lower half of the modes. The modes have Bose–Einstein statistics, and the structure is frozen at every temperature. Anharmonicity, the long free paths of sound waves, any electrons' heat and a film's interfaces are left out.", "known_error": "It usually reads low, and it failed its check on films. For about 55 bulk oxide glasses at room temperature, it gave a median 0.8 of the measured value, and 0.65 to 1.1 for eight in ten. About a quarter of those were measured as diffusivities, which we multiplied by our own heat capacities. For 19 oxide and nitride films the median was 0.8 too, but that range was 0.5 to 1.6, and it predicted the changes between one laboratory's films no better than assuming none. In–Zn and In–Ga–Zn oxides read 0.45 to 0.75, and no oxide of Hf or Zr could be checked. Other temperatures are nearly unchecked, and the cold values can be much lower still, as Si₃N₄'s was at 100 K.", "at_300_k_w_per_m_k": 0.532, "along_x_y_and_z_at_300_k_w_per_m_k": [0.466, 0.494, 0.635], "by_temperature_w_per_m_k": {"100 K": 0.292, "150 K": 0.383, "200 K": 0.448, "250 K": 0.495, "300 K": 0.532, "400 K": 0.583, "500 K": 0.618, "600 K": 0.642}}, "dielectric_response": {"method": "Perturbation theory in r²SCAN+rVV10 by our DFT code, on a shifted 2×2×2 mesh, with the ions' part from the harmonic modes at Γ. One soft mode can dominate that part in a cell.", "known_error": "These weren't themselves checked against measurements. In 356 oxide cells both constants were a median 2% above those of a method in VASP, whose static constant erred by about 25% against measured oxides. That one was 1.6 to 1.8 times too high for five of nine films with much La or Zr, and only 0.4 to 0.6 of the four highest measured constants, those of Nb₂O₅, SrTa₂O₆, LaLuO₃ and a bismuth borate.", "electronic_dielectric_constant": 2.17, "static_dielectric_constant": 4.26, "mean_born_charges_e": {"Al": 2.75, "B": 2.1, "Ge": 3.04, "O": -1.53, "Si": 3.15}}, "notes_on_the_results": {"caution": ["In this cell, as last relaxed in r²SCAN+rVV10 by our DFT code, boron has only two neighbours within 2 Å at 1 of 21 sites. The learned potential's fast quench often leaves such atoms, which a real glass needn't have. In r²SCAN+rVV10, cells with them typically have a harmonic mode at 1,800 to 2,100 cm⁻¹, which cells without them lack."]}, "run_times": ["r²SCAN+rVV10 relaxation, perturbation theory with a field and Allen–Feldman sums in our DFT code (99 atoms): 371 s on 16 vCPUs (AMD EPYC)."]}